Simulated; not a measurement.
{"formula": "KCl", "space_group": "Fm-3m", "property": "the elastic constants, and the bulk, shear and Young's moduli", "method": {"name": "small strains, starting from the crystal as relaxed in optB86b-vdW", "program": "VASP 6.6.1", "run_in": "optB86b-vdW", "as_run": ["VASP strained the relaxed crystal, in optB86b-vdW."], "in_general": "The cell is strained slightly along each independent direction, its atoms are relaxed, and the elastic constants are read from the stresses, in the ground state's own method and magnetic order. The moduli are Hill's means for a dense polycrystal at 0 K. They say how a perfect crystal gives at first, and nothing of when it yields or breaks. Our DFT code, VASP or ABINIT gives the forces and stresses, and our own scripts fit the constants to them. Outside our DFT code they also relax the atoms, and they correct VASP's stress for its cutoff."}, "notes": ["VASP strained the relaxed crystal, in optB86b-vdW."], "caution": "Some of these results are doubtful; see the notes after them.", "structure": {"cell": {"a": 6.25}, "sites": [["K", "4a", 0, 0, 0], ["Cl", "4b", 0.5, 0.5, 0.5]], "relaxed_in": "optB86b-vdW", "starting_structure": "a measured one from the Crystallography Open Database"}, "values": {"bulk_modulus_in_GPa": 20, "shear_modulus_in_GPa": 10, "Young's_modulus_in_GPa": 27}, "notes_on_the_results": {"notes": ["Elastic constants in GPa (atoms relaxed under strains of about 1%): C₁₁ = 49.2, C₁₂ = 4.9, C₄₄ = 6.0.", "A polycrystal, by Hill's mean: bulk modulus 19.7 GPa, shear modulus 10.5 GPa, Young's modulus 26.7 GPa, Poisson's ratio 0.27. The crystal is so anisotropic that the mean is only a rough guide, since Reuss's and Voigt's bounds put the shear modulus between 8.5 and 12.5 GPa."]}, "run_times": {"this_calculation": ["The learned potential PET-OMat, finite-difference Hessian to precondition DFT's relaxation, 2 runs (2 atoms): 1 s each on 4 vCPUs (AMD EPYC).", "VASP, optB86b-vdW relaxation in a fixed cell for the elastic constants, 2 runs (2 atoms, 7×7×7 k-mesh, 1 step): 19 to 23 s each on 16 vCPUs (AMD EPYC).", "Together these used 11 vCPU-minutes."]}}